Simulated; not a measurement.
{"formula": "Tl3Mn2ZrSe6", "space_group": "C2/m", "property": "relaxed structure and formation energy", "method": {"name": "r²SCAN+rVV10", "program": "our DFT code"}, "notes": ["A learned potential took the relaxation's first steps, and DFT finished it. No distortion of lower symmetry was looked for, except any that an order of spins or orbitals brings, so the crystal may be unstable against one.", "The values with spin–orbit coupling rest on a further run, with no atom moved and the spins started along c. All the others leave it out. In our tests on six compounds, our DFT code and VASP differed by 0.01 eV per atom on average in the coupling's effect on the formation energy.", "The hull is built from a list of measured and predicted phases of these elements, in the same method. Most of those were relaxed by a learned potential and then loosely by DFT, which in a few left the potential's cell as it was.", "In our tests the cohesive energies of 22 transition metals missed by 0.4 eV per atom on average, and a compound carries its elements' errors in proportion.", "Without spin–orbit coupling, which lowers free atoms of Tl, Pb, Bi and Po, the cohesive energy is too high.", "The states at the Fermi level are averaged over about 0.1 eV.", "A label such as Tl1 counts that element's sites, in the structure's order.", "Our list of phases has no other structure of this formula, so none was compared.", "Without a U, r²SCAN+rVV10 can turn an insulating sulfide or selenide with moments into a metal, as r²SCAN did GaV₄S₈ in our tests, though most such metals had no gap in HSE06 either.", "r²SCAN+rVV10 can give a metal moments that are too large, or that the real one lacks, and can choose the wrong order."], "structure": {"cell": {"a": 6.749, "b": 11.699, "c": 7.839, "beta": 106.58}, "sites": [["Tl", "2a", 0, 0, 0], ["Tl", "4g", 0, 0.3364, 0], ["Mn", "4h", 0, 0.1672, 0.5], ["Zr", "2d", 0, 0.5, 0.5], ["Se", "4i", 0.2286, 0, 0.6948], ["Se", "8j", 0.2332, 0.3319, 0.6962]], "relaxed_in": "r²SCAN+rVV10", "before_relaxation": {"source": "a calculated one from the Alexandria database", "space_group": "C2/m", "cell": {"a": 6.779, "b": 11.711, "c": 8.011, "beta": 106.37}, "sites": [["Tl", "2a", 0, 0, 0], ["Tl", "4g", 0, 0.3373, 0], ["Mn", "4h", 0, 0.1679, 0.5], ["Zr", "2d", 0, 0.5, 0.5], ["Se", "4i", 0.2224, 0, 0.6888], ["Se", "8j", 0.2327, 0.3299, 0.6917]]}}, "values": {"formation_energy_eV_per_atom": -0.885, "energy_above_hull_meV_per_atom": 20, "cohesive_energy_eV_per_atom": 3.9, "band_gap_eV": 0.0, "states_at_fermi_level_per_eV_per_atom": 0.31, "unenhanced_sommerfeld_coefficient_mJ_per_K2_per_mol_of_atoms": 0.73, "density_g_per_cm3": 7.21, "volume_Å3_per_atom": 24.71, "magnetic_order": "ferromagnetic", "kind_of_order_is_decided_in_this_method": true, "net_moment_μB_per_formula_unit": 9.13, "formation_energy_with_spin_orbit_eV_per_atom": -0.852, "band_gap_with_spin_orbit_eV": 0.0, "states_at_fermi_level_with_spin_orbit_per_eV_per_atom": 0.3, "dimensions_of_bonding": 3, "is_polar": false, "nearest_neighbours_Å": {"Mn–Se": 2.68, "Zr–Se": 2.7, "Tl–Se": 3.2}, "neighbours": {"Tl1": "6 Se (2 at 3.20 and 4 at 3.22 Å)", "Tl2": "6 Se (2 at 3.20, 2 at 3.21 and 2 at 3.22 Å)", "Mn": "6 Se at 2.68 Å [MnSe₆ octahedron, angles 86 to 93°]", "Zr": "6 Se (2 at 2.70 and 4 at 2.71 Å) [ZrSe₆ octahedron, angles 87 to 93°]", "Se1": "2 Mn at 2.68 Å, 1 Zr at 2.70 Å and 3 Tl at 3.20 Å", "Se2": "2 Mn at 2.68 Å, 1 Zr at 2.71 Å and 3 Tl (1 at 3.21 and 2 at 3.22 Å)"}, "shortest_distances_of_other_pairs_Å": {"Tl–Tl": 3.83, "Mn–Mn": 3.89, "Mn–Zr": 3.89}, "lowest_mixture_of_other_formulas": [{"formula": "Tl2ZrSe3", "space_group": "P2_1/m", "share_of_atoms": 0.5, "formation_energy_eV_per_atom": -1.051, "structure_is_by_analogy": true}, {"formula": "TlMnSe2", "space_group": "R-3m", "share_of_atoms": 0.333, "formation_energy_eV_per_atom": -0.674, "structure_is_from": "OQMD"}, {"formula": "MnSe", "space_group": "P6_3/mmc", "share_of_atoms": 0.167, "formation_energy_eV_per_atom": -0.93, "structure_is_from": "the Materials Project"}], "energy_above_that_mixture_meV_per_atom": 20}, "notes_on_the_results": {"notes": ["Through its 6 Se, each Tl shares edges with 6 Tl, 4 Mn and 2 Zr, and corners with 4 Mn and 2 Zr. Through its 6 Se, Mn shares edges with 6 Tl, 3 Mn and 3 Zr, and corners with 6 Tl. Through its 6 Se, Zr shares edges with 6 Tl and 6 Mn, and corners with 6 Tl.", "The formation energy is relative to hcp Tl, antiferromagnetic δ-Mn (lower in r²SCAN+rVV10 than its usual form), ω-Zr (lower in r²SCAN+rVV10 than its usual form) and trigonal Se.", "Its Fermi level lies about 0.6 eV below a gap of about 0.5 eV, with 1 hole between them for every 12 atoms."], "on_the_method": {"known_error": "On compounds with a large volume per atom in our tests, it missed measured formation enthalpies by 0.06 eV per atom and volumes by 1.7% on average. Its competing phases and elements may have used any of our builds. Put on one zero, their energies agreed within 0.13 meV per atom in nine of ten, but about one magnetic run in fifty ended in another state."}}, "run_times": {"relaxation_and_ground_state": ["The learned potential PET-OMat, first guess at the structure, which DFT may not use (12 atoms): 8 s on 4 vCPUs (Intel Xeon).", "Our DFT code, r²SCAN+rVV10 single point (12 atoms, 32 k-points, spin-polarised): 33 s on 4 vCPUs (Intel Xeon).", "Our DFT code, r²SCAN+rVV10 single point, 18 runs (spin-polarised): from 9 s (12 atoms, 128 k-points, light settings) to 10 min (48 atoms, 96 k-points) on 16 vCPUs, summing to 20 min.", "Our DFT code, r²SCAN+rVV10 relaxation, 6 runs (spin-polarised): from 35 s (12 atoms, 384 k-points, 4 steps) to 4.5 min (24 atoms, 192 k-points, 7 steps) on 16 vCPUs, summing to 14 min.", "Our DFT code, r²SCAN+rVV10 single point with band energies (12 atoms, 384 k-points, bands at 227 k-points, spin-polarised): 3.6 min on 16 vCPUs (Intel Xeon).", "Our DFT code, r²SCAN+rVV10 single point with density of states (12 atoms, 80 k-points, 640-point k-mesh for the density of states, spin-polarised): 31 s on 16 vCPUs (Intel Xeon).", "Our DFT code, r²SCAN+rVV10+SOC single point with density of states (12 atoms, 80 k-points, 640-point k-mesh for the density of states): 2.0 min on 16 vCPUs (Intel Xeon).", "Together these used 11 vCPU-hours."]}}